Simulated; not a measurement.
{"film": "CoSi2", "face": "CoSi₂(110)", "precursor": "Co(Me-amd)2", "co_reactants": ["SiH3Cl"], "abbreviations": {"HMe-amd": "N,N'-dimethylacetamidine, C4H10N2", "Me-amd": "N,N'-dimethylacetamidinate, C4H9N2"}, "about": "A calculated cycle of thermal atomic layer deposition (ALD), in growth on one face of the film itself, so it says nothing of nucleation on another material. Its values are calculated, and use a measurement only where they say so. The precursor and the process may never have been tried, and volatility wasn't calculated. * marks an adsorbed species, (g) a gas and (s) a solid. Formulas show which atoms are joined, and no multiple bonds.", "caveat": "In rev-vdW-DF2's tests of this slab with Cl, CO and an adatom, a finer k-mesh than the energies' moved an energy of adsorption by up to 0.03 eV (1.8%), a wider cell (where the site was the same) by 0.02 eV (1.3%), and more held layers by 0.03 eV (1.8%), where the percentages are of those energies' mean size.", "series": ["Thermal ALD on CoSi₂(110) with SiH3Cl, in which the metal's precursor changes", "Thermal ALD on CoSi₂(110) from Co(Me-amd)2, in which the co-reactant changes", "Thermal ALD from Co(Me-amd)2 and SiH3Cl, in which the film or its face changes"], "conditions": "Co(Me-amd)2 at 10 Pa for 2 s, then SiH3Cl at 100 Pa for 10 s, each followed by 5 s in vacuum.", "method": {"slab": "The slab was cut from the crystal at rev-vdW-DF2's lattice (a = 5.349 Å), and is 7.6 Å thick, with its lowest 60% of atoms held and Co and Si outermost. In rev-vdW-DF2 its surface energy is 16% above that of the lowest face that was tried, (111), at chemical potentials midway between those of the film's equilibria with its two neighbouring solids.", "dft": "Plane-wave PAW DFT in our DFT code. Each adsorbed fragment and each step was calculated alone on a slab about 11 to 14 Å wide. Learned potentials proposed poses and paths, and rev-vdW-DF2 gave the structures and the adsorbates' harmonic vibrations. r²SCAN+rVV10, optB88-vdW and RPBE are single points on those. optB88-vdW is close kin to rev-vdW-DF2, so their agreement shows little. RPBE has no dispersion, and can leave a molecule unbound on those structures, which acts as a false barrier to its landing, so its kinetics means little for bulky precursors.", "network": "The steps were listed by rule: the loss of each ligand, the scissions of small fragments, chosen transfers of H and of ligands, and the ways to volatile products. A step outside that list may be faster. A metal complex or silane that any of our cycles doses is taken only in the pose in which it lands, even where a step makes it on the face. Some have a form that is lower by 0.2 to about 2 eV, so such a step can be far too slow. A larger ligand breaks down only by the one or two routes that a rough search with the learned potential PET-MAD found easiest, and takes H in one order. That choice matters: for one Ru precursor, adding other cycles' carbon fragments cut the growth 7 to 600 times, and the precursor's own deposition thousands of times.", "rates": "Harmonic transition-state theory, on the adsorbates' own modes less a saddle's lowest, with those under 50 cm⁻¹ raised to that, and ideal gases with their full entropy. There's no tunnelling, and equivalent paths count once. Diffusion and a molecule's landing in its adsorbed state are assumed to have no barrier. An atom joins or leaves a solid, with no barrier, as a bare adatom. On a flat face a lone one usually lies well above the solid, so the last ligand may leave more easily at a real step or island. A metal atom can also do so with one of the face's O, as at a kink, and in a further run with one halogen. Either can give etching, which may or may not be real. Where DFT's layers of a compound film's own elements, or of Al or Zn, gather into islands, atoms also pass straight between those and the solids, which can speed etching as well as growth, though a step's values are a lone adatom's. Other atoms first have to leave theirs.", "simulation": "Our own mean-field rate equations, with 15 sites a nm² and nothing fitted to measurements, ran from the clean face for up to 100 cycles. Residues can go on building up for thousands, so even a growth that isn't marked as still changing may later fall, or stop. By-products never return, one with a metal, Si or B but no C or H leaves no faster than its vapour pressure in that functional allows (where it isn't also a reactant, and the calculated solids and 100 Pa of O2 can make it up; RPBE's is often many powers of ten above the others', and can give false etching), and the face keeps its structure. In a cycle, residues stay on top and block the face, and a solid that their chemical potentials favour is only noted. The precursor was also run by itself, on the steps that all its cycles on this face share, and once more with its metal's carbides, nitrides, oxides and phosphides free to grow and one atomic layer of the film within reach. Any carbon of its own can also become graphite, with no barrier, in a third such run, and in no other. In those three its own O, and its N except on a nitride, are crowded as its other fragments are. No other solid has a surface of its own, so the model can miss the growth of an oxide that ends a real window. The cycles ended sooner only where they repeated exactly, or were very slow to integrate. Any others are marked as still changing if their deposit varied by over 5% plus 0.005 atoms a nm² in the last 30, unless they swing. A swing's mean can depend on the time steps. The metal and each calculated compound of the film's two elements can grow, with no barrier to nucleation or to mixing, though a bare metal atom reaches a compound only through its pure solid, and one atomic layer of the earlier film can react in each cycle, or in the whole of a reactant's run by itself. Many windows rest on that depth. Si or B that nothing takes up stays adsorbed, so its dose limits itself by assumption. Bare foreign adatoms that are under 1e-20 a site name no solid, unless the face also holds islands of them, or bare carbon chains.", "crowding": "A fragment's binding weakens as in DFT's layers of it, or of one with the same two or more atoms other than H, and steeply beyond the densest, which a small cell can make too sharp for a large ligand. Any other, and NH3, is raised by the layer's spreading pressure times its van der Waals footprint, and if it's volatile by at most its binding. Any attraction in DFT's layers is left out, unless single atoms gather into islands. A gas with a calculated vapour pressure counts as volatile above 1e-4 Pa, a sharp switch that can itself start or stop the growth. Only this cycle's own layers lend their curves, so another cycle on this face may crowd the same fragment differently. A molecule that may lie on top of the layer takes almost no room, so one that evaporates slowly can pile up past a layer. A metal complex's saddle is raised as its reactants are, and any other by the mean of its two sides. There are no hydrogen bonds between unlike species, so NH3 and H2O are hindered too much. In 5678 of our rev-vdW-DF2 calculations of a fragment or a saddle in a layer of another, made after this rule was chosen, the mean rise was 0.52 eV, and 0.80 eV by this rule, whose mean error was 0.50 eV (77% of the rises' mean size). 40% of those layers were of O, CO, Cl or F, and 75% on pure metals. A full layer can jam, since a step's products need their whole size in it, which can give a false lack of growth. Growth can be very sensitive to those sizes: making one residue 7% smaller cut one cycle's a hundredfold, and giving fragments that differ only in H their own sizes, in place of one, moved some onsets by over 200 K, in several functionals alike. The model also assumes that H crowds only H, that bare metal atoms crowd only each other, that a co-reactant's own O, N, halogen, Si, B, Al or Zn species crowd only each other (but for O beside a halide or oxide precursor), and that all the rest crowd each other. In DFT's layers those groups do crowd each other. The assumption stands in for a real layer's defects and for reactions on top of it, so the groups' amounts can add up to more than a real face holds. One further run has a single group. Where a layer was calculated in two cells, and its lone fragment binds more strongly in the wider one than in the narrower, that gain is left out, as is any smaller repulsion."}, "checks_against_measurements": ["This model missed our pass mark against published processes (70% of each outcome right, and temperatures within 50 K, better than guessing their median and 75% in order). So did an earlier version, whose cases guided its changes. It ran at its own doses, on flat faces, and is fitted to no case, but wasn't built blind to any. Growth counted, self-limited or not, at any temperature that the paper tried, unless one foreign solid stayed favoured. The figures are rev-vdW-DF2's. Its new cases are too few for a pass. Of 6 processes that grew the metal, it grew it in 3, but all of those are just old cases with one more dose. In 6 that grew an oxide or a nitride, it grew no metal, but nothing else either. For 7 precursors, its temperatures of decomposition were a mean 219 K from the published ones (42% of the absolute temperature; +162 K with its sign), or 120 K (23%; +40 K) if their carbon can become graphite, against 85 K for guessing their median. Many of the published ones are only upper bounds, and one is disputed. On the old cases, which are no test of the changes, it grew the metal in 19 of the 24 that did (RPBE in 4, and rev-vdW-DF2 in 2 if every adsorbate crowds every other), and wrongly in 3 of the 11 that didn't. It was off by 78 K (16%; +58 K) in 18 lowest reported temperatures of growth, against 47 K for guessing, and by 267 K (50%; +255 K) in 8 of decomposition, or 126 K (24%; +37 K) with graphite, against 86 K. Temperatures outside 50 to 650 °C count as those ends, and without graphite 9 of the 15 precursors didn't decompose below 650 °C. Most of the processes that grew the metal burn the ligands of Ru, Rh or Ir, and none confirms the model's growth from a chloride, or of a silicide or an aluminide.", "The model also missed our pass mark on published processes for Co, Cu, Ni, Pt, W and four nitrides, with no silicide or aluminide among them. They were listed beforehand, but the model was then changed after runs on closely related cycles, and a few weren't calculated. In rev-vdW-DF2 it grew the metal in 13 of 15 that did (7 if every adsorbate crowds every other, and 4 in RPBE), though two of those were only a Cu precursor's own decomposition. The count stayed at 13 until more of nitrogen's steps were added, which made it 14, but that came after these results had been seen, so the gain is no test. It grew the metal in just 2 of 12 more that had been set aside as poorer tests. It grew a conducting nitride in 2 of 10 that did, and only from 450 °C. Of 28 that gave an oxide, another nitride or nothing, it wrongly grew the conductor in 11 (4 with that crowding), and nothing in 14. With O₂ or O₃ as the only co-reactant, all 12 processes of Co, Cu, Ni and W really gave oxides, but it gave the metal in 7. It was off by a mean 122 K (23% of the absolute temperature; +89 K with its sign) in 11 lowest reported temperatures of growth, most of all on the nitrides, against 79 K for guessing their median. In 11 temperatures of decomposition, many only bounds and none on Cu or Ni, it was off by 264 K (51%; +264 K), or 135 K (26%; +84 K) with graphite, against 66 K. Those figures count as 650 °C the 2 that didn't grow below that, and the 7 that didn't decompose (1 with graphite).", "Against the tabulated enthalpies of 26 whole reactions of 12 precursors (halides, carbonyls and RuO₄), for each molecule of precursor, the mean absolute error was 1.57 eV (47% of the mean size) in rev-vdW-DF2, 1.59 (47%) in r²SCAN+rVV10, 1.94 (57%) in optB88-vdW and 1.76 (52%) in RPBE. Every one was too far uphill in every method, so the methods' spread doesn't show this error. VASP repeated three of them in all but RPBE, and was a further 0.05 to 0.36 eV uphill (2% to 13% of the error). In rev-vdW-DF2, 93 differences between them of over 0.3 eV (5.1 on average) were 15% off, and 95% had the right sign. So rev-vdW-DF2 missed our pass mark (0.5 eV and 15%). For 3 that burn two precursors' ligands, the mean absolute error was 5.53 eV (8.9% of the mean size) in rev-vdW-DF2, 4.46 (7.1%) in r²SCAN+rVV10, 5.67 (9.1%) in optB88-vdW and 4.88 (7.8%) in RPBE. So rev-vdW-DF2 missed our pass mark (the same).", "Against 15 barriers of small molecules on Ru, Rh, Ir and NiAl, derived from measurements (three are those of functionals that match molecular beams, one of them RPBE), the mean absolute error was 0.41 eV (46% of the mean size) in rev-vdW-DF2, 0.50 (55%) in r²SCAN+rVV10, 0.35 (39%) in optB88-vdW and 0.16 (18%) in RPBE. On average rev-vdW-DF2 put the 7 from the gas 0.56 eV (77%) too low, the 5 splittings on the surface 0.29 eV (31%) too low and the 3 recombinations 0.28 eV (22%) too high. In rev-vdW-DF2, 29 differences between them of over 0.2 eV (0.87 on average) were 58% off, and 86% had the right sign. So rev-vdW-DF2 missed our pass mark (0.2 eV and 25%, with differences under 50% off and 85% right in sign). RPBE met it. Trends between faces are barely tested. No measured case had a halogen, a precursor or a large ligand, or was on Mo or a silicide.", "Against 9 binding energies of H, O and small molecules on Ru, Rh and Ir, derived from measurements, the mean absolute error was 0.33 eV (29% of the mean size) in rev-vdW-DF2, 0.49 (43%) in r²SCAN+rVV10, 0.33 (29%) in optB88-vdW and 0.29 (25%) in RPBE. In rev-vdW-DF2, all of them were too strong. RPBE's error is mostly that of NH₃ and two alkanes, which it binds too weakly or not at all. In rev-vdW-DF2, 7 differences between them of over 0.2 eV (0.61 on average) were 25% off, and 100% had the right sign. So rev-vdW-DF2 missed our pass mark (0.2 eV and 25%, with differences under 50% off and 85% right in sign). Trends between faces are barely tested. No measured case had a halogen, a precursor or a large ligand, or was on Mo or a compound."], "this_network": {"fragments": 84, "steps": {"with a saddle": 123, "with no saddle on their lowest proposed path": 1, "dropped, since a fragment of theirs falls apart by itself": 2}, "layers": 18}, "how_steps_are_given": "Each functional's list is the reaction energy and the barrier (electronic, in eV), and log10 of the rate constant per second at 200, 300 and 400 °C. All are for the bare face, and count from reactants that lie apart, so crowding changes them. A rate is the constant times each reactant's coverage, and a landing's is for one site at its dose's pressure. The bonds and the prefactor are rev-vdW-DF2's, and the prefactor goes with the electronic barrier at 300 °C. The lists of fastest steps rank only scissions, chosen transfers and desorption, and not additions or most other reverse steps, which may be faster.", "cycle": {"simulation": "rev-vdW-DF2's at 400 °C", "outcome": "no growth of CoSi2, with solid SiC favoured", "route": "A closed route for one unit of film, which doesn't run at any useful rate. It's pieced together from the commonest steps in any of that simulation's cycles, with a preference for taking up a co-reactant and for ordinary by-products.", "net": {"reaction": "Co(Me-amd)2(g) + 4 SiH3Cl(g) → CoSi2(s) + 2 CH3CHNCH3(g) + 2 SiCl2(g) + 2 HCN(g) + 7 H2(g)", "electronic energy, and free energy at 200, 300 and 400 °C with each gas at 1 bar, in eV": {"rev-vdW-DF2": [3.52, -2.09, -3.1, -4.11], "r²SCAN+rVV10": [4.85, -0.76, -1.77, -2.79], "optB88-vdW": [3.82, -1.8, -2.8, -3.82], "RPBE": [3.08, -2.54, -3.55, -4.56]}, "agreement": "The functionals agree on the sign at 300 °C, where they differ by up to 1.78 eV, or 63% of its mean size.", "by_other_methods": {"about": "Enthalpy at 298 K, partly from measurement. The gases and the solid's free atoms are in each method, in Gaussians, with rev-vdW-DF2's vibrations. The atoms condense by their elements' measured enthalpies of sublimation (CRC Handbook, 2000), and a compound forms from its elements in rev-vdW-DF2. It has no spin–orbit coupling, whose lowering of a heavy atom would put deposition further downhill. No rate or simulation uses it. Against the tabulated enthalpies of 12 reductions of gaseous halides and oxides by H₂, the mean absolute error was 0.46 eV (20% of the mean size) in ωB97M-V, 0.55 (23%) in ωB97M(2) and 0.35 (15%) in CCSD(T). So ωB97M-V missed our pass mark (0.5 eV and 15%). On the 26 reactions by which the slabs' methods were checked, the mean absolute error was 0.72 eV (21% of the mean size) in ωB97M-V, 0.85 (25%) in ωB97M(2) and 0.32 (9.4%) in CCSD(T). On the 3 that burn ligands, the mean absolute error was 1.68 eV (2.7% of the mean size) in ωB97M-V, 1.68 (2.7%) in ωB97M(2) and 0.32 (2.1%) in CCSD(T) (on the 1 that gave a value). No scored case had Rh or Ir. The double hybrid ωB97M(2) can break down on Ni and Co complexes: it gives 4.0 eV for Ni(CO)4 → Ni + 4 CO, over twice CCSD(T)'s 1.9. No scored case had Co.", "enthalpy_at_25_°C_eV": {"ωB97M-V": 3.09, "ωB97M(2)": 3.22}}}, "doses": [{"dose": "Co(Me-amd)2", "sum": "Co(Me-amd)2(g) + 2 Si* → CoSi2(s) + 2 CH3CHNCH3(g) + 2 HCN(g) + H2(g)", "steps": [{"step": "Co(Me-amd)2(g) → Co(Me-amd)2*", "rev-vdW-DF2": [-3.51, 0.0, 3.7, 3.7, 3.7], "r²SCAN+rVV10": [-3.77, 0.0, 3.7, 3.7, 3.7], "optB88-vdW": [-3.5, 0.0, 3.7, 3.7, 3.7], "RPBE": [-0.51, 0.0, -3.4, -4.2, -4.7]}, {"step": "Co(Me-amd)2* → Co(Me-amd)* + Me-amd*", "note": "Its top is the highest of several saddles.", "rev-vdW-DF2": [-2.48, 0.5, 7.1, 8.0, 8.7], "r²SCAN+rVV10": [-2.49, 0.63, 5.7, 6.9, 7.7], "optB88-vdW": [-2.38, 0.57, 6.4, 7.4, 8.2], "RPBE": [-3.14, 0.63, 5.7, 6.8, 7.7], "bonds_at_the_saddle": "Co–N 1.96 Å", "log10_prefactor": 12.4}, {"step": "Co(Me-amd)* → Co* + Me-amd*", "rev-vdW-DF2": [-0.48, 0.48, 7.7, 8.6, 9.2], "r²SCAN+rVV10": [-0.48, 0.48, 7.8, 8.6, 9.2], "optB88-vdW": [-0.5, 0.49, 7.7, 8.6, 9.2], "RPBE": [-0.55, 0.59, 6.6, 7.7, 8.4], "bonds_at_the_saddle": "Co–N 2.36 Å", "log10_prefactor": 12.8}, {"step": "Me-amd* → CH3CNCH3* + CH3N*", "times": "2", "rev-vdW-DF2": [-0.64, 0.71, 5.5, 6.7, 7.5], "r²SCAN+rVV10": [-0.71, 0.72, 5.4, 6.6, 7.4], "optB88-vdW": [-0.73, 0.75, 5.1, 6.4, 7.3], "RPBE": [-0.65, 1.02, 2.2, 4.0, 5.2], "bonds_at_the_saddle": "C–N 1.80 Å", "log10_prefactor": 12.9}, {"step": "CH3N* → CH2N* + H*", "times": "2", "rev-vdW-DF2": [0.74, 1.23, 0.5, 2.5, 3.9], "r²SCAN+rVV10": [0.7, 1.28, -0.1, 2.0, 3.5], "optB88-vdW": [0.77, 1.26, 0.1, 2.2, 3.6], "RPBE": [0.79, 1.41, -1.4, 0.9, 2.5], "bonds_at_the_saddle": "C–H 1.68 Å", "log10_prefactor": 13.3}, {"step": "CH2N* → HCN* + H*", "times": "2", "rev-vdW-DF2": [0.41, 1.13, 2.2, 4.1, 5.4], "r²SCAN+rVV10": [0.16, 1.13, 2.2, 4.1, 5.4], "optB88-vdW": [0.5, 1.18, 1.7, 3.6, 5.0], "RPBE": [0.56, 1.18, 1.7, 3.7, 5.0], "bonds_at_the_saddle": "C–H 1.62 Å", "log10_prefactor": 14.1}, {"step": "CH3CNCH3* + H* → CH3CHNCH3*", "times": "2", "rev-vdW-DF2": [0.12, 0.47, 8.0, 8.8, 9.4], "r²SCAN+rVV10": [0.23, 0.6, 6.6, 7.7, 8.4], "optB88-vdW": [0.08, 0.46, 8.1, 8.9, 9.5], "RPBE": [0.12, 0.45, 8.2, 9.0, 9.5], "bonds_at_the_saddle": "C–H 1.50 Å", "log10_prefactor": 13.0}, {"step": "CH3CHNCH3* → CH3CHNCH3(g)", "times": "2", "rev-vdW-DF2": [1.66, 1.66, 1.1, 4.0, 6.0], "r²SCAN+rVV10": [1.87, 1.87, -1.1, 2.2, 4.4], "optB88-vdW": [1.74, 1.74, 0.2, 3.3, 5.4], "RPBE": [0.61, 0.61, 12.3, 13.1, 13.1], "log10_prefactor": 18.6}, {"step": "HCN* → HCN(g)", "times": "2", "rev-vdW-DF2": [1.46, 1.46, 2.2, 4.8, 6.6], "r²SCAN+rVV10": [1.75, 1.75, -0.9, 2.2, 4.4], "optB88-vdW": [1.39, 1.39, 3.0, 5.4, 7.1], "RPBE": [0.78, 0.78, 9.4, 10.7, 11.7], "log10_prefactor": 17.6}, {"step": "2 H* → H2*", "rev-vdW-DF2": [0.13, 0.34, 10.7, 11.4, 11.8], "r²SCAN+rVV10": [0.29, 0.49, 9.2, 10.1, 10.7], "optB88-vdW": [0.09, 0.34, 10.7, 11.4, 11.8], "RPBE": [0.07, 0.31, 11.1, 11.7, 12.1], "bonds_at_the_saddle": "H–H 1.38 Å", "log10_prefactor": 14.4}, {"step": "H2* → H2(g)", "rev-vdW-DF2": [0.39, 0.39, 11.3, 11.8, 12.2], "r²SCAN+rVV10": [0.52, 0.52, 9.9, 10.7, 11.2], "optB88-vdW": [0.36, 0.36, 11.6, 12.1, 12.4], "RPBE": [0.22, 0.22, 13.0, 13.1, 13.1], "log10_prefactor": 15.3}, {"step": "Co* → Co(s)", "reaction_energy_eV": {"rev-vdW-DF2": 1.18, "r²SCAN+rVV10": 1.08, "optB88-vdW": 1.07, "RPBE": 1.26}}, {"step": "Co(s) + Si* → CoSi(s)", "reaction_energy_eV": {"rev-vdW-DF2": -1.18, "r²SCAN+rVV10": -0.94, "optB88-vdW": -1.02, "RPBE": -1.03}}, {"step": "CoSi(s) + Si* → CoSi2(s)", "reaction_energy_eV": {"rev-vdW-DF2": -0.18, "r²SCAN+rVV10": -0.16, "optB88-vdW": -0.19, "RPBE": -0.08}}]}, {"dose": "SiH3Cl", "sum": "4 SiH3Cl(g) → 2 SiCl2(g) + 6 H2(g) + 2 Si*", "steps": [{"step": "SiH3Cl(g) → SiH3Cl*", "times": "4", "rev-vdW-DF2": [-0.44, 0.0, 5.0, 5.0, 4.9], "r²SCAN+rVV10": [-0.51, 0.0, 5.0, 5.0, 4.9], "optB88-vdW": [-0.49, 0.0, 5.0, 5.0, 4.9], "RPBE": [0.16, 0.16, 0.3, 0.9, 1.3]}, {"step": "SiH3Cl* → SiH2Cl* + H*, with no saddle by assumption", "times": "4", "note": "Many starts of SiH3Cl* fell apart as they relaxed on the learned potential PET-MAD, so the simulation lets it split and rejoin with no saddle, beside any path that has one. DFT didn't test that.", "reaction_energy_eV": {"rev-vdW-DF2": -0.92, "r²SCAN+rVV10": -1.23, "optB88-vdW": -0.77, "RPBE": -0.81}}, {"step": "SiH2Cl* → SiHCl* + H*", "times": "4", "rev-vdW-DF2": [0.05, 0.11, 12.4, 12.6, 12.7], "r²SCAN+rVV10": [0.01, 0.17, 11.8, 12.1, 12.3], "optB88-vdW": [0.07, 0.11, 12.4, 12.6, 12.7], "RPBE": [0.03, 0.05, 13.0, 13.1, 13.1], "bonds_at_the_saddle": "Si–H 2.24 Å", "log10_prefactor": 13.6}, {"step": "SiHCl* → SiCl* + H*", "times": "4", "rev-vdW-DF2": [-0.46, 0.03, 13.0, 13.0, 13.0], "r²SCAN+rVV10": [-0.69, 0.0, 13.0, 13.1, 13.1], "optB88-vdW": [-0.3, 0.14, 11.8, 12.0, 12.2], "RPBE": [-0.51, 0.0, 13.0, 13.1, 13.1], "bonds_at_the_saddle": "Si–H 2.16 Å", "log10_prefactor": 13.3}, {"step": "SiCl* → Cl* + Si*", "times": "2", "rev-vdW-DF2": [0.43, 0.95, 2.8, 4.5, 5.8], "r²SCAN+rVV10": [0.47, 1.23, -0.3, 2.0, 3.6], "optB88-vdW": [0.31, 0.86, 3.8, 5.4, 6.5], "RPBE": [0.6, 1.21, 0.0, 2.2, 3.8], "bonds_at_the_saddle": "Si–Cl 2.77 Å", "log10_prefactor": 12.9}, {"step": "SiCl* + Cl* → SiCl2*", "times": "2", "rev-vdW-DF2": [0.48, 0.82, 4.3, 5.8, 6.9], "r²SCAN+rVV10": [0.7, 1.01, 2.3, 4.2, 5.5], "optB88-vdW": [0.32, 0.79, 4.6, 6.1, 7.1], "RPBE": [0.48, 0.82, 4.3, 5.8, 6.9], "bonds_at_the_saddle": "Si–Cl 2.61 Å", "log10_prefactor": 13.1}, {"step": "SiCl2* → SiCl2(g)", "times": "2", "rev-vdW-DF2": [2.17, 2.17, -5.4, -1.6, 1.0], "r²SCAN+rVV10": [2.61, 2.61, -10.1, -5.4, -2.2], "optB88-vdW": [2.15, 2.15, -5.2, -1.4, 1.2], "RPBE": [1.51, 1.51, 1.6, 4.2, 6.0], "log10_prefactor": 17.5}, {"step": "2 H* → H2*", "times": "6", "values": "as above"}, {"step": "H2* → H2(g)", "times": "6", "values": "as above"}]}]}, "competing_reactions": {"fastest_steps_of_each_reactant_and_ligand": {"Co(Me-amd)2*": [{"step": "Co(Me-amd)2* → Co(Me-amd)* + Me-amd*", "values": "as above"}, {"step": "Co(Me-amd)2* → Co(CH3NC(CH3)NCH2)(Me-amd)* + H*", "rev-vdW-DF2": [-0.41, 0.98, 3.7, 5.3, 6.5], "r²SCAN+rVV10": [-0.5, 0.92, 4.4, 5.9, 7.0], "optB88-vdW": [-0.39, 1.15, 1.9, 3.9, 5.3], "RPBE": [-0.8, 1.04, 3.1, 4.8, 6.1], "bonds_at_the_saddle": "C–H 1.47 Å", "log10_prefactor": 14.0}, {"step": "Co(Me-amd)2* + H* → Co(Me-amd)* + HMe-amd*", "note": "Its top is the highest of several saddles.", "rev-vdW-DF2": [-2.24, 1.08, 2.1, 4.1, 5.5], "r²SCAN+rVV10": [-2.14, 1.28, 0.0, 2.3, 4.0], "optB88-vdW": [-2.19, 1.12, 1.7, 3.7, 5.2], "RPBE": [-2.82, 1.01, 2.8, 4.7, 6.0], "bonds_at_the_saddle": "Co–N 1.92 Å, N–H 1.41 Å", "log10_prefactor": 13.6}, {"step": "Co(Me-amd)2* → Co(Me-amd)2(g)", "rev-vdW-DF2": [3.51, 3.51, -11.8, -5.4, -1.0], "r²SCAN+rVV10": [3.77, 3.77, -14.6, -7.7, -2.9], "optB88-vdW": [3.5, 3.5, -11.7, -5.3, -0.9], "RPBE": [0.51, 0.51, 13.0, 13.1, 13.1], "log10_prefactor": 25.5}], "SiH3Cl*": [{"step": "SiH3Cl* → SiH3Cl(g)", "rev-vdW-DF2": [0.44, 0.44, 11.3, 11.9, 12.3], "r²SCAN+rVV10": [0.51, 0.51, 10.5, 11.3, 11.7], "optB88-vdW": [0.49, 0.49, 10.8, 11.5, 11.9], "RPBE": [-0.16, 0.0, 13.0, 13.1, 13.1], "log10_prefactor": 15.7}, {"step": "SiH3Cl* → SiH2Cl* + H*", "rev-vdW-DF2": [-0.92, 0.06, 11.6, 11.6, 11.7], "r²SCAN+rVV10": [-1.23, 0.08, 11.4, 11.5, 11.5], "optB88-vdW": [-0.77, 0.05, 11.7, 11.7, 11.8], "RPBE": [-0.81, 0.05, 11.7, 11.7, 11.8], "bonds_at_the_saddle": "Si–H 1.51 Å", "log10_prefactor": 12.2}, {"step": "SiH3Cl* → SiH3* + Cl*", "rev-vdW-DF2": [-0.94, 0.48, 7.8, 8.7, 9.3], "r²SCAN+rVV10": [-1.18, 0.43, 8.3, 9.1, 9.6], "optB88-vdW": [-0.81, 0.56, 7.0, 8.0, 8.7], "RPBE": [-0.76, 0.65, 6.0, 7.2, 8.0], "bonds_at_the_saddle": "Si–Cl 2.19 Å", "log10_prefactor": 12.9}], "Me-amd*": [{"step": "Me-amd* → CH3CNCH3* + CH3N*", "values": "as above"}, {"step": "Me-amd* → CH3NC(CH3)NCH2* + H*", "rev-vdW-DF2": [-0.16, 0.96, 3.7, 5.2, 6.3], "r²SCAN+rVV10": [-0.31, 0.91, 4.3, 5.7, 6.7], "optB88-vdW": [-0.14, 1.04, 2.9, 4.6, 5.7], "RPBE": [-0.05, 1.08, 2.5, 4.2, 5.4], "bonds_at_the_saddle": "C–H 1.56 Å", "log10_prefactor": 13.7}]}, "the_precursor_alone": {"about": "One dose and purge of the precursor on the clean face at 400 °C, in rev-vdW-DF2's simulation.", "gases_given_off_less_taken_up_per_nm2": {"H2(g)": 21, "HCN(g)": 10, "C2H2(g)": 4.0, "Co(Me-amd)2(g)": -3.6, "CH3CHNCH3(g)": 0.11}, "left_on_each_nm2": {"Si*": 5.1, "CHCN*": 4.1, "Co*": 4.0, "C2*": 1.1, "N*": 0.065}, "one_of_its_routes": "Co(Me-amd)2(g) → Co* + C2H2(g) + 2 CHCN* + 2 HCN(g) + 6 H2(g)", "steps": [{"step": "Co(Me-amd)2(g) → Co(Me-amd)2*", "values": "as above"}, {"step": "Co(Me-amd)2* → Co(Me-amd)* + Me-amd*", "values": "as above"}, {"step": "Co(Me-amd)* → Co(CH3NC(CH3)NCH2)* + H*", "rev-vdW-DF2": [0.05, 0.8, 5.6, 6.9, 7.8], "r²SCAN+rVV10": [-0.08, 0.77, 6.0, 7.2, 8.0], "optB88-vdW": [0.08, 0.88, 4.8, 6.2, 7.2], "RPBE": [0.21, 0.88, 4.9, 6.3, 7.2], "bonds_at_the_saddle": "C–H 1.61 Å", "log10_prefactor": 14.0}, {"step": "Co(CH3NC(CH3)NCH2)* → Co* + CH3NC(CH3)NCH2*", "rev-vdW-DF2": [-0.69, 0.28, 10.5, 11.0, 11.3], "r²SCAN+rVV10": [-0.72, 0.27, 10.6, 11.0, 11.4], "optB88-vdW": [-0.71, 0.34, 9.9, 10.5, 10.9], "RPBE": [-0.81, 0.23, 11.0, 11.4, 11.7], "bonds_at_the_saddle": "Co–C 2.19 Å", "log10_prefactor": 13.4}, {"step": "CH3NC(CH3)NCH2* → CH3NC(CH3)NCH* + H*", "rev-vdW-DF2": [0.51, 0.9, 5.1, 6.5, 7.5], "r²SCAN+rVV10": [0.47, 0.87, 5.4, 6.8, 7.7], "optB88-vdW": [0.52, 0.99, 4.2, 5.7, 6.9], "RPBE": [0.68, 1.03, 3.7, 5.4, 6.6], "bonds_at_the_saddle": "C–H 1.69 Å", "log10_prefactor": 14.4}, {"step": "Me-amd* → CH3CNCH3* + CH3N*", "values": "as above"}, {"step": "CH3NC(CH3)NCH* → CH3CNCH* + CH3N*", "rev-vdW-DF2": [-0.24, 0.86, 4.4, 5.9, 6.9], "r²SCAN+rVV10": [-0.44, 0.81, 4.9, 6.3, 7.3], "optB88-vdW": [-0.2, 0.95, 3.5, 5.1, 6.3], "RPBE": [-0.31, 1.11, 1.7, 3.7, 5.0], "bonds_at_the_saddle": "C–N 2.01 Å", "log10_prefactor": 13.5}, {"step": "CH3CNCH3* → CH3CNCH2* + H*", "rev-vdW-DF2": [0.4, 1.13, 1.8, 3.7, 5.0], "r²SCAN+rVV10": [0.26, 1.1, 2.1, 3.9, 5.2], "optB88-vdW": [0.48, 1.23, 0.7, 2.8, 4.2], "RPBE": [0.57, 1.31, -0.2, 2.0, 3.6], "bonds_at_the_saddle": "C–H 1.58 Å", "log10_prefactor": 13.6}, {"step": "CH3CNCH2* → CH3CNCH* + H*", "rev-vdW-DF2": [0.36, 0.89, 5.0, 6.4, 7.5], "r²SCAN+rVV10": [0.16, 0.89, 5.0, 6.5, 7.5], "optB88-vdW": [0.43, 1.0, 3.9, 5.5, 6.6], "RPBE": [0.4, 1.08, 3.0, 4.8, 6.1], "bonds_at_the_saddle": "C–H 1.71 Å", "log10_prefactor": 14.3}, {"step": "CH3CNCH* → CH2CNCH* + H*", "times": "2", "rev-vdW-DF2": [0.28, 0.63, 7.3, 8.2, 8.9], "r²SCAN+rVV10": [0.24, 0.66, 7.0, 8.0, 8.7], "optB88-vdW": [0.33, 0.74, 6.1, 7.3, 8.1], "RPBE": [0.56, 0.92, 4.2, 5.7, 6.7], "bonds_at_the_saddle": "C–H 1.58 Å", "log10_prefactor": 13.8}, {"step": "CH2CNCH* → CH2CN* + CH*", "times": "2", "rev-vdW-DF2": [-0.04, 1.17, 1.3, 3.4, 4.9], "r²SCAN+rVV10": [-0.05, 1.26, 0.4, 2.6, 4.2], "optB88-vdW": [-0.16, 1.05, 2.5, 4.4, 5.8], "RPBE": [-0.16, 1.05, 2.5, 4.4, 5.8], "bonds_at_the_saddle": "C–N 2.25 Å", "log10_prefactor": 13.7}, {"step": "CH2CN* → CHCN* + H*", "times": "2", "rev-vdW-DF2": [0.22, 0.67, 7.5, 8.5, 9.2], "r²SCAN+rVV10": [-0.17, 0.48, 9.5, 10.2, 10.7], "optB88-vdW": [0.36, 0.86, 5.5, 6.8, 7.8], "RPBE": [0.29, 0.81, 6.0, 7.3, 8.2], "bonds_at_the_saddle": "C–H 1.75 Å", "log10_prefactor": 14.4}, {"step": "CH3N* → CH2N* + H*", "times": "2", "values": "as above"}, {"step": "CH2N* → HCN* + H*", "times": "2", "values": "as above"}, {"step": "HCN* → HCN(g)", "times": "2", "values": "as above"}, {"step": "2 CH* → C2H2*", "rev-vdW-DF2": [-0.26, 1.56, -3.1, -0.2, 1.8], "r²SCAN+rVV10": [-0.06, 1.95, -7.2, -3.6, -1.1], "optB88-vdW": [-0.27, 1.45, -2.0, 0.7, 2.6], "RPBE": [-0.19, 1.65, -4.1, -1.0, 1.1], "bonds_at_the_saddle": "C–C 2.54 Å", "log10_prefactor": 13.5}, {"step": "C2H2* → C2H2(g)", "rev-vdW-DF2": [2.65, 2.65, -10.1, -5.3, -2.0], "r²SCAN+rVV10": [3.03, 3.03, -14.1, -8.6, -4.8], "optB88-vdW": [2.56, 2.56, -9.1, -4.5, -1.3], "RPBE": [2.01, 2.01, -3.2, 0.3, 2.8], "log10_prefactor": 18.0}, {"step": "2 H* → H2*", "times": "6", "values": "as above"}, {"step": "H2* → H2(g)", "times": "6", "values": "as above"}]}, "by_thermodynamics": {"about": "Each reactant's most favourable overall reaction by itself or with the film, whatever its rate, among the calculated solids and this network's gases, by rev-vdW-DF2's free energy at 300 °C.", "Co(Me-amd)2": {"reaction": "12 CoSi2(s) + Co(Me-amd)2(g) → Si3N4(s) + 13 CoSi(s) + 8 SiC(s) + 9 H2(g)", "electronic energy, and free energy at 200, 300 and 400 °C with each gas at 1 bar, in eV": {"rev-vdW-DF2": [-10.96, -15.92, -16.57, -17.21], "r²SCAN+rVV10": [-11.09, -16.06, -16.7, -17.34], "optB88-vdW": [-11.5, -16.46, -17.11, -17.75], "RPBE": [-7.06, -12.03, -12.67, -13.31]}, "agreement": "The functionals agree on the sign at 300 °C, where they differ by up to 4.44 eV, or 28% of its mean size."}, "SiH3Cl": {"reaction": "SiH3Cl(g) → 3/4 Si(s) + 1/4 SiCl4(g) + 3/2 H2(g)", "electronic energy, and free energy at 200, 300 and 400 °C with each gas at 1 bar, in eV": {"rev-vdW-DF2": [-0.21, -0.53, -0.59, -0.65], "r²SCAN+rVV10": [-0.18, -0.5, -0.56, -0.62], "optB88-vdW": [-0.17, -0.5, -0.56, -0.62], "RPBE": [-0.01, -0.33, -0.39, -0.45]}, "agreement": "The functionals agree on the sign at 300 °C, where they differ by up to 0.20 eV, or 38% of its mean size."}}, "decomposition_in_the_gas": {"method": "Single points in Gaussian bases in our DFT code, on PBE0-D3(BJ) structures, for the single steps that a search with the learned potential OrbMol-v2 found likeliest. Saddles have transition-state theory's rates, and bonds that break without one a ceiling, from rejoining at every collision. The rates are for 10 Pa of the vapour in 100 Pa of N2, and are forward ones alone, so less is lost where the products rejoin. Surfaces, chains and routes of several steps aren't counted, and can be far faster. Against 5 measured rates of silanes' and aluminium alkyls' eliminations at high pressure, the rates were off by a mean factor of 18.1 in ωB97M-V, 19.8 in PBE0-D3(BJ) and 86.0 in r²SCAN-D4. As free-energy barriers, in ωB97M-V, 8 differences between them of over 0.2 eV (0.68 on average) were 29% off, and 100% had the right sign. So ωB97M-V missed our pass mark (tenfold, with differences under 50% off and 85% right in sign). No transition metal's rate was checked, nor the slowing at low pressure. These rates aren't in the simulation.", "Co(Me-amd)2": {"fastest_at_400_°C": "Co(Me-amd)2 → CoH(Me-amd) + CH3NC(CH3)NCH2", "log10 of a ceiling on the calculated channels' forward rate per second at 200, 300 and 400 °C": {"ωB97M-V": [-8.4, -3.3, 0.2], "PBE0-D3(BJ)": [-9.8, -4.4, -0.7], "r²SCAN-D4": [-8.3, -3.6, -0.1], "ωB97M(2)": [-9.2, -4.0, -0.3]}}, "SiH3Cl": {"fastest_at_400_°C": "SiH3Cl → SiHCl + H2", "log10 of the calculated channels' forward rate per second at 200, 300 and 400 °C": {"ωB97M-V": [-16.1, -11.2, -7.7], "PBE0-D3(BJ)": [-14.9, -10.2, -6.9], "r²SCAN-D4": [-14.4, -9.8, -6.6], "ωB97M(2)": [-17.2, -12.1, -8.5], "CCSD(T)": [-16.5, -11.5, -8.0]}}}}, "simulated_growth": {"about": "Simulated every 25 °C. Growth is the metal's atoms a nm² in the last cycle, and counts from 0.15. It's unlimited, as in chemical vapour deposition, if it's over 30 or if a dose of the precursor by itself still deposits over a quarter as much after 200 to 1,900 s of it, on the shared steps, which lack any traps or routes that this cycle's add. That deposit may then still be changing, by tenfold or more. What one reactant deposits otherwise is named at about that share, and etching is a net loss of the metal. Such rates assume an endless supply of gas. Self-limited growth needn't be saturated, since the cycle may clear the residues that stop a reactant by itself. A window is where growth is self-limited, the metal's share of the deposit is within 9 at.% of the film's, the precursor doesn't go on depositing with its residues, and no foreign solid is named. One is named only if it's favoured at the end of every dose (in unlimited growth, of the precursor's), among the elements and the incomplete set of compounds, nearly all binary, that were calculated. The face also has to hold over one atom a nm² of each of its foreign elements, even if only in whole ligands, so a solid may be favoured within a window too. Of several, the one that gains most for each of its atoms is named, though another may be more stable. All four functionals put every checked deposition from a halide, a carbonyl or RuO4 too far uphill, by about half of its enthalpy's mean size, so a lack of growth, or etching, may be false even where they agree.", "doubt": "The precursor's carbon has no sink in the model's main runs, so any that stays shuts the face, and limits the growth by assumption. A lack of deposition by the precursor alone, or a window's upper end, is therefore no sign that it's stable. In the other limit, if its carbon can also become graphite with no barrier, which may be too easy, the precursor alone first goes on depositing at 350 °C in rev-vdW-DF2. Only bare C atoms and chains become graphite, so any other fragments can jam the face, and delay that by over 100 K. Each functional takes free Co(Me-amd)2 at its own lowest spin, with 1 unpaired electron in rev-vdW-DF2, but 3 in r²SCAN+rVV10. On the face they all began from rev-vdW-DF2's spin, so one that favours another may bind it too weakly, by up to several tenths of an eV. Near or below the simulated amounts of SiCl*, DFT's layers rebuild the face or react, so their saturation is unsure, and a real face may go on reacting.", "rev-vdW-DF2": {"outcomes": {"50 to 150 °C": "no growth of CoSi2, with solid C favoured", "175 to 650 °C": "no growth of CoSi2, with solid SiC favoured"}, "°C": [100, 150, 200, 250, 300, 350, 400], "Co in a cycle": [0, 0, 0, 0, 0.0073, 0, 0], "Si in a cycle": [0, 0, 0, 0, 0.015, 0.0084, 0], "Co from the precursor alone, with no sink for its carbon": [0, 0, 0, 0, 0, 0.021, 0], "Co from the precursor alone, if its residues can form solids, and its carbon graphite, with no barrier": [0, 0, 0, 0, 0, 2.0, 3.4], "still_changing_in_the_last_cycle": "125, 175 and 325 to 350 °C", "earlier_cycles_that_did_grow_where_the_last_doesn't,_if_ten_or_more": {"150 °C": 10}, "C left in broken ligands by its first dose": [22, 21, 23, 23, 23, 22, 10], "at_400_°C_where_the_cycles_give_no_growth": {"left_on_each_nm2": {"Si*": 16, "C2*": 6.4}, "most_limiting_step": "None was found within a few cycles, but making CHC* + H* → C2H2* ten times faster both ways helps later. Over the last 20 of 200 more cycles the mean growth is 0.00052 with that haste, and 0.00021 without. No other step was followed so long."}}, "r²SCAN+rVV10": {"outcomes": {"50 °C": "no growth of CoSi2, with solid Si3N4 favoured", "75 to 200 °C": "no growth of CoSi2, with solid C favoured", "225 to 650 °C": "no growth of CoSi2, with solid SiC favoured"}, "°C": [100, 150, 200, 250, 300, 350, 400], "Co in a cycle": [0, 0, 0, 0, 0, 0, 0], "Si in a cycle": [0, 0, 0, 0, 0, 0, 0.0096], "Co from the precursor alone, with no sink for its carbon": [0, 0.0098, 0, 0, 0, 0, 0], "Co from the precursor alone, if its residues can form solids, and its carbon graphite, with no barrier": [0, 0.0098, 0, 0, 0, 0, 0.0099], "still_changing_in_the_last_cycle": "400 °C", "C left in broken ligands by its first dose": [26, 24, 21, 24, 22, 20, 17], "at_400_°C_where_the_cycles_give_no_growth": {"left_on_each_nm2": {"Si*": 16, "C2*": 5.3, "CHCN*": 0.44}, "most_limiting_step": "None was confirmed. Making CH* → C* + H* ten times faster both ways raises the growth a few cycles later from 0.0042 to 0.0073, the most of 2 tried that pile up no residue, but that gain fades. Over the last 20 of 200 more cycles the mean growth is 0.00031 with that haste, and 0.00038 without. No other step was followed so long."}}, "optB88-vdW": {"outcomes": {"50 to 150 °C": "no growth of CoSi2, with solid C favoured", "175 to 275 °C": "no growth of CoSi2, with solid SiC favoured", "300 to 325 °C": "no growth of CoSi2, with solid C favoured", "350 to 650 °C": "no growth of CoSi2, with solid SiC favoured"}, "°C": [100, 150, 200, 250, 300, 350, 400], "Co in a cycle": [0.006, 0.0069, 0, 0, 0.032, 0, 0], "Si in a cycle": [0.012, 0.014, 0, 0, 0.063, 0, 0], "Co from the precursor alone, with no sink for its carbon": [0.0058, 0.022, 0, 0, 0, 0.015, 0], "Co from the precursor alone, if its residues can form solids, and its carbon graphite, with no barrier": [0.0058, 0.022, 0, 0, 0.0051, 3.0, 5.6], "still_changing_in_the_last_cycle": "125 to 150 and 300 to 325 °C", "earlier_cycles_that_did_grow_where_the_last_doesn't,_if_ten_or_more": {"325 °C": 12, "350 °C": 11}, "C left in broken ligands by its first dose": [23, 22, 20, 22, 23, 18, 6.2], "at_400_°C_where_the_cycles_give_no_growth": {"left_on_each_nm2": {"Si*": 15, "C2*": 6.5}, "most_limiting_step": "The face is still slowly filling with C, of which the doses remove less than they bring."}}, "RPBE": {"outcomes": {"50 to 650 °C": "no growth of CoSi2"}, "°C": [100, 150, 200, 250, 300, 350, 400], "Co in a cycle": [0, 0, 0, 0, 0, 0, 0], "Si in a cycle": [0.0077, 0.0078, 0, 0, 0, 0, 0], "Co from the precursor alone, with no sink for its carbon": [0, 0, 0, 0, 0, 0, "etches all within reach"], "Co from the precursor alone, if its residues can form solids, and its carbon graphite, with no barrier": [0, 0, 0, 0, 0, 0, 0], "still_changing_in_the_last_cycle": "100 and 150 °C", "C left in broken ligands by its first dose": [0, 0, 0, 0, 0, 0, 0], "at_400_°C_where_the_cycles_give_no_growth": {"left_on_each_nm2": {"Si*": 15}}}, "rev-vdW-DF2, if every adsorbate crowds every other": {"50 to 150 °C": "no growth of CoSi2, with solid Si3N4 favoured", "175 to 650 °C": "no growth of CoSi2"}, "rev-vdW-DF2, if a metal atom can join or leave the film with one halogen, as at a kink": {"50 to 150 °C": "no growth of CoSi2, with solid C favoured", "175 to 650 °C": "no growth of CoSi2, with solid SiC favoured"}}, "one_simulated_cycle": {"about": "Cycle 100 of rev-vdW-DF2's simulation at 400 °C, on each nm². Only the largest amounts are given.", "doses": [{"dose": "Co(Me-amd)2", "gases_given_off_less_taken_up": {}, "left_after_its_purge": {"Si*": 16, "C2*": 6.4}, "change_in_solids": {}}, {"dose": "SiH3Cl", "gases_given_off_less_taken_up": {}, "left_after_its_purge": {"Si*": 16, "C2*": 6.4}, "change_in_solids": {}}]}, "simulated_window_up_to_400_°C": {"rev-vdW-DF2": "none", "r²SCAN+rVV10": "none", "optB88-vdW": "none", "RPBE": "none", "agreement": "No functional has one.", "rev-vdW-DF2, if every adsorbate crowds every other": "none", "rev-vdW-DF2, if a metal atom can join or leave the film with one halogen, as at a kink": "none"}}